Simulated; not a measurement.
{"formula": "Ru2MnSn", "space_group": "Fm-3m", "property": "surface energy and work function", "of": {"face": "(1 1 1)", "termination": "half a plane of Mn, with Ru at 0.91 Å beneath it as cut"}, "method": {"name": "r²SCAN on a slab", "program": "dft", "known_error": "In our r²SCAN tests on four faces of Fe and Ni, work functions were 0.25 to 1.0 eV too low, and Fe's mean surface energy matched measurement; other magnets' are untested."}, "notes": ["Those differ slightly, which adds to the error of any difference between the runs, and can by itself fail a check.", "The slab was started in the crystal's magnetic order, and no other was tried at the face.", "The surface stress is rough: in our test on one face of a metal, it went from 0.8 to 1.9 N/m with the mesh and the thickness.", "The moments are sizes, for each element's outermost atoms, however deep those lie. Each is within a sphere whose radius is about 0.4 of its atom's shortest bond, so a change in that bond at the face changes the value by that alone.", "The cut leaves half of one plane on each side, and a face that ends in a whole plane can have very different values.", "The cut breaks 24.0 Ru–Mn (2.68 to 2.69 Å), 18.0 Mn–Sn (3.10 Å), 18.0 Ru–Ru (3.11 Å) and 12.0 Ru–Sn (2.70 Å) bonds per nm², for the two new faces together.", "The slab is bare and stoichiometric. A learned potential (PET-OMat) chose its cut and starting positions, from which r²SCAN relaxed it. A reconstruction may have been missed, and no other thickness was tried.", "The values leave out spin–orbit coupling.", "The remaining notes are on the crystal's structure and ground state.", "r²SCAN can give a metal moments that are too large, or that the real one lacks, and can choose the wrong order."], "structure": {"cell": {"a": 6.206}, "sites": [["Ru", "8c", 0.25, 0.25, 0.25], ["Mn", "4a", 0, 0, 0], ["Sn", "4b", 0.5, 0.5, 0.5]], "relaxed_in": "r²SCAN", "starting_structure": "a calculated one from the Materials Cloud three-dimensional crystals database, as copied in the data set Massive Atomic Diversity", "slab": {"atoms": 32, "thickness_A": 14.3, "surface_cell": {"a": 4.39, "b": 7.6, "gamma": 90.0}}}, "values": {"surface_energy_J_per_m2": 2.39, "work_function_eV": 3.94, "tensile_surface_stress_averaged_over_directions_N_per_m": 0.4, "outer_atoms_move_out_from_slab_middle_A": {"Mn": -0.19}, "moment_within_spheres_of_topmost_atoms_μB": {"Mn": 4.01}, "their_moment_within_spheres_in_the_crystal_μB": {"Mn": 3.63}}, "ground_state": {"method": "r²SCAN", "program": "dft", "energy_above_hull_meV_per_atom": 0, "magnetic_order": "antiferromagnetic"}, "notes_on_the_results": {"notes": ["Another cut of this face gives 2.43 J/m², as the mean of its two sides.", "Another cut of this face gives 2.38 J/m², as the mean of its two sides."]}, "run_times": {"this_property": ["The learned potential PET-OMat, first guess at the structure, which DFT may not use (8 atoms): 14 s on 4 vCPUs (AMD EPYC).", "The learned potential PET-OMat, screening and relaxations of candidate slabs, 3 runs (at most 96 atoms): from 32 s (1 face) to 80 s (8 faces) on 16 vCPUs, summing to 2.4 min.", "r²SCAN relaxation in a fixed cell, 5 runs (spin-polarised, cell with vacuum): from 49 s (16 atoms, 81 k-points, 4 steps) to 4.9 min (32 atoms, 45 k-points, 7 steps) on 16 vCPUs (AMD EPYC), summing to 12 min.", "r²SCAN single point, 8 runs (spin-polarised): from 26 s (8 atoms, 1,690 k-points) to 4.0 min (32 atoms, 91 k-points, cell with vacuum) on 16 vCPUs (AMD EPYC), summing to 17 min.", "r²SCAN single point, 2 runs (spin-polarised, cell with vacuum): 2.1 min (16 atoms, 169 k-points) and 15 min (32 atoms, 104 k-points) on 16 vCPUs (AMD EPYC).", "r²SCAN relaxation in a fixed cell (32 atoms, 45 k-points, spin-polarised, cell with vacuum, 6 steps): 24 min on 16 vCPUs (AMD EPYC).", "Together these used 19 vCPU-hours.", "These runs were for 6 cuts of its faces together."]}}